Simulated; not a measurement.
{"formula": "Pr3Pd6Sb5", "space_group": "Pmmn", "property": "Mössbauer parameters", "of": {"nucleus": "121Sb"}, "method": {"name": "r²SCAN", "program": "our DFT code", "known_error": "In our tests its isomer shifts missed 16 measured ones by 0.5 mm/s on average, and its quadrupole couplings missed 83 measured ones of various elements, three of them Sb's, by 10% in the median."}, "notes": ["The parameters are for atoms at rest. Velocities are for the γ ray of 37.13 keV. The coupling is eQVzz, for the ground level's tabulated quadrupole moment Q of −543 mb (Stone, IAEA, INDC(NDS)-0833, 2021). A site's number counts its element's sites in the structure's order.", "The isomer shift is against InSb, from the density at the nucleus by a straight line that is fitted to the measured shifts of 16 sites. In our tests that line put InSb itself at +0.47 mm/s, and not at zero. How well it ranks similar crystals hasn't been tested. Any hyperfine field from the 4f moments of Pr is left out.", "Spin–orbit coupling is left out, which can move the gradients at and beside Sb. In our tests it moved some heavy elements' by next to nothing, and Bi's in Bi₂Se₃ by over half.", "The remaining notes are on the crystal's structure and ground state.", "Pr is calculated as trivalent, with its 4f electrons held in the core, so their moment and levels are left out. Its PAW file is pslibrary's, regenerated with an added f projector that was set by agreement with VASP.", "The ground state's values with spin–orbit coupling are our DFT code's without it, plus the changes that VASP finds in r²SCAN, since our DFT code can't add it with our PAW files that hold 4f electrons in the core."], "values": {"sites": {"Sb1": {"isomer_shift_mm_per_s": 0.58, "quadrupole_coupling_mm_per_s": -7.29, "Vzz_1e21_V_per_m2": 16.6, "asymmetry": 0.14, "Vzz_axis": "along c"}, "Sb2": {"isomer_shift_mm_per_s": 0.96, "quadrupole_coupling_mm_per_s": -8.06, "Vzz_1e21_V_per_m2": 18.4, "asymmetry": 0.5, "Vzz_axis": "at 66° to its shortest bond (to Pd)"}, "Sb3": {"isomer_shift_mm_per_s": 1.97, "quadrupole_coupling_mm_per_s": -2.95, "Vzz_1e21_V_per_m2": 6.73, "asymmetry": 0.01, "Vzz_axis": "towards a neighbouring Pd"}}, "mean_isomer_shift_mm_per_s": 1.29}, "structure": {"origin_choice": 2, "cell": {"a": 4.463, "b": 13.489, "c": 10.262}, "sites": [["Pr", "2a", 0.25, 0.25, 0.2434], ["Pr", "4e", 0.25, 0.5774, 0.2468], ["Pd", "2b", 0.25, 0.75, 0.0117], ["Pd", "2b", 0.25, 0.75, 0.4802], ["Pd", "4e", 0.25, 0.0867, 0.9943], ["Pd", "4e", 0.25, 0.5681, 0.6064], ["Sb", "2a", 0.25, 0.25, 0.8402], ["Sb", "4e", 0.25, 0.1225, 0.5207], ["Sb", "4e", 0.25, 0.586, 0.8614]], "relaxed_in": "r²SCAN", "starting_structure": "a calculated one from the Materials Project"}, "ground_state": {"method": "r²SCAN", "program": "our DFT code", "energy_above_hull_meV_per_atom": 0, "magnetic_order_without_4f_moments": "none"}, "notes_on_the_results": {"notes": ["By Löwdin's projections, Sb1's valence shell holds 1.59 s and 3.55 p electrons, of which the p orbital along the axis of Vzz holds 1.08 electrons, and the two across it 1.23 each on average; Sb2's valence shell holds 1.58 s and 3.56 p electrons, of which the p orbital along the axis of Vzz holds 1.07 electrons, and the two across it 1.24 each on average; Sb3's valence shell holds 1.51 s and 3.65 p electrons, of which the p orbital along the axis of Vzz holds 1.17 electrons, and the two across it 1.24 each on average. These counts move charge from anions to cations, so they compare only between sites with like neighbours, and to about 0.03 electron. In our tests an imbalance of under 0.2 electron followed the gradient poorly. In a few test crystals an s electron was worth about −19 mm/s of shift, and a p electron +1."]}, "run_times": {"this_property": ["Our DFT code, r²SCAN single point with electric field gradients, 2 runs (28 atoms): 49 s (84 k-points) and 89 s (162 k-points) on 16 vCPUs (Intel Xeon).", "Our DFT code, r²SCAN single point (28 atoms, 144 k-points): 99 s on 16 vCPUs (Intel Xeon).", "Together these used 63 vCPU-minutes."]}}